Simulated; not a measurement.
{"formula": "Zr2Pd2GaSb", "space_group": "I-42d", "property": "lattice thermal conductivity", "of": {"temperature_K": 300}, "method": {"name": "the phonons' Boltzmann equation with three-phonon, four-phonon and isotope scattering, and wave-like tunnelling between branches, on forces from r²SCAN", "program": "The DFT code, phono3py 4.13 and FourPhonon 1.3, with our own scripts for the force constants", "known_error": "In our test of r²SCAN near 300 K on 44 crystals that are bonded in three dimensions, it lay typically 13% above single crystals' measured values and 50% above polycrystals', and one in ten was off by a factor of 2."}, "notes": ["The conductivity is a mean over directions, for the perfect lattice as it is at 0 K, whether or not that survives to this temperature.", "The force constants were fitted to the forces in 118 randomly displaced supercells, with Born charges found by perturbation theory with r²SCAN.", "The strongest bonds set the cubic forces' share, which says little of a loosely held atom.", "The carriers' medians are weighted by the heat that each mode carries, and that of the free path needn't be the product of the other two. These medians follow whichever modes still carry the heat, so more scattering can raise them.", "Branches are counted from the lowest at each wavevector.", "The phonons' mesh has 810 wavevectors, and a listed mode's share of the heat is that of all its equivalent wavevectors together. The modes nearest Γ also stand for the longer waves that the mesh misses, so their shares, and those of the lowest frequencies, depend on the mesh.", "Tunnelling between branches is in the conductivity, and is left out of the shares of the heat and of the medians.", "The crystal is taken as perfectly ordered, and any mixing of its elements on one kind of site, as in a solid solution, would usually lower the conductivity, and greatly if their masses differ widely.", "Wavevectors q are in the reciprocal axes of the conventional cell.", "The values leave out spin–orbit coupling.", "The remaining notes are on the crystal's structure and ground state.", "In an intermetallic compound, boride, carbide or silicide of a transition metal, the gap in r²SCAN can be too wide as well as too narrow."], "structure": {"cell": {"a": 6.266, "c": 12.507}, "sites": [["Zr", "8c", 0, 0, 0.2441], ["Pd", "8d", 0.246, 0.25, 0.125], ["Ga", "4a", 0, 0, 0], ["Sb", "4b", 0, 0, 0.5]], "relaxed_in": "r²SCAN", "starting_structure": "a calculated one from the Open Quantum Materials Database"}, "values": {"conductivity_W_per_m_K": 12, "conductivity_by_axis_W_per_m_K": {"a": 12, "b": 12, "c": 11}, "isotopically_pure_conductivity_W_per_m_K": 12, "conductivity_in_100_nm_grains_W_per_m_K": 6.5, "conductivity_by_axis_within_one_100_nm_grain_W_per_m_K": {"a": 6.7, "b": 6.7, "c": 6.2}, "frequency_below_which_heat_is_carried_in_100_nm_grains_cm-1": {"50%": 84, "90%": 146}, "percent_of_heat_by_the_lowest_three_branches_in_100_nm_grains": 54, "lattice_thermal_diffusivity_mm2_per_s": 6.0, "isochoric_heat_capacity_MJ_per_m3_K": 1.93, "heat_carriers": {"median_free_path_nm": 68, "median_speed_km_per_s": 2.6, "median_lifetime_ps": 19, "percent_of_heat_capacity_that_carries_half_the_heat": 1.4}, "frequency_below_which_heat_is_carried_cm-1": {"50%": 61, "90%": 130}, "percent_of_heat_by_frequency_cm-1": {"0 to 20": 9, "20 to 40": 20, "40 to 60": 20, "60 to 80": 15, "80 to 100": 13, "100 to 120": 10, "120 to 140": 6, "140 to 160": 4, "over 160": 4}, "percent_of_heat_by_branch": {"1": 21, "2": 21, "3": 28, "4": 3, "5": 3, "6": 2, "7 to 36": 21}, "modes_that_carry_the_most_heat": [{"branch": 3, "at": "q = (1/9, 0, 0)", "equivalent_wavevectors": 4, "frequency_cm-1": 29, "speed_km_per_s": 4.8, "lifetime_ps": 130, "percent_of_heat": 4.3}, {"branch": 3, "at": "q = (1/9, 0, 1/5)", "equivalent_wavevectors": 8, "frequency_cm-1": 41, "speed_km_per_s": 5.0, "lifetime_ps": 67, "percent_of_heat": 3.9}, {"branch": 3, "at": "q = (0, 0, 1/5)", "equivalent_wavevectors": 2, "frequency_cm-1": 26, "speed_km_per_s": 4.8, "lifetime_ps": 170, "percent_of_heat": 2.4}, {"branch": 2, "at": "q = (1/9, 0, 1/5)", "equivalent_wavevectors": 8, "frequency_cm-1": 23, "speed_km_per_s": 2.9, "lifetime_ps": 130, "percent_of_heat": 2.4}, {"branch": 2, "at": "q = (1/9, 0, 0)", "equivalent_wavevectors": 4, "frequency_cm-1": 17, "speed_km_per_s": 2.9, "lifetime_ps": 200, "percent_of_heat": 2.3}, {"branch": 1, "at": "q = (1/9, 0, 0)", "equivalent_wavevectors": 4, "frequency_cm-1": 17, "speed_km_per_s": 2.9, "lifetime_ps": 190, "percent_of_heat": 2.1}, {"branch": 3, "at": "q = (1/9, 1/9, 1/5)", "equivalent_wavevectors": 8, "frequency_cm-1": 52, "speed_km_per_s": 5.0, "lifetime_ps": 39, "percent_of_heat": 2.0}, {"branch": 1, "at": "q = (1/9, 0, 1/5)", "equivalent_wavevectors": 8, "frequency_cm-1": 19, "speed_km_per_s": 2.4, "lifetime_ps": 140, "percent_of_heat": 1.8}], "heat_capacity_weighted_anharmonic_linewidth_percent_of_frequency": 0.41, "cubic_forces_at_classical_thermal_displacements_percent_of_harmonic": 14, "four_phonon_percent_of_heat_carrying_phonons_scattering": 5, "tunnelling_percent_of_conductivity": 2}, "ground_state": {"method": "r²SCAN", "program": "dft", "energy_above_hull_meV_per_atom": 0, "magnetic_order": "none"}, "notes_on_the_results": {"notes": ["The conductivity would be 5% higher without four-phonon scattering, and 1% lower in the relaxation-time approximation.", "Our own correction for the longest sound waves, which phono3py's mesh samples poorly, gives 11% of the conductivity.", "The grains' walls are taken to scatter every phonon. The conductivity in grains includes 0.27 W/(m K) of tunnelling, which was calculated again with the walls' scattering added to the modes' widths. The values by axis within one grain include tunnelling.", "By the fitted force constants, the lowest optical mode at Γ is 108 cm⁻¹, moving the atoms mostly perpendicular to c, with 46% of its kinetic energy on Sb, 32% on Pd and 19% on Zr; and the lowest mode of the waves that double the cell, at q = (1/2, 0, 1/2), is 69 cm⁻¹, with 39% of its kinetic energy on Pd, 31% on Sb and 27% on Zr. A mode can be low because its atoms are heavy, so these shares needn't show which atom is held most loosely.", "A separate calculation of its harmonic spectrum, by frozen waves, found no imaginary mode at its own wavevectors."]}, "run_times": {"this_property": ["Drawing of randomly displaced supercells: 1 s on 4 vCPUs (AMD EPYC).", "r²SCAN single point, 112 runs: from 10 s (48 atoms, 2×2×2 k-mesh) to 43 s (60 atoms, 12 k-points) on 16 vCPUs (AMD EPYC), summing to 39 min.", "r²SCAN single point, 10 runs (36 atoms, 9 k-points): 36 to 47 s each on 4 vCPUs (AMD EPYC), summing to 7.0 min.", "r²SCAN DFPT permittivity and Born charges with their ground state (12 atoms, 147 k-points, further k-points of its own for the field's response): 30 s on 16 vCPUs (AMD EPYC).", "phono3py and FourPhonon, phonon Boltzmann transport with three-phonon scattering and randomly sampled four-phonon processes, after a fit of force constants to given forces (12 atoms, 810 three-phonon q-points): 6.3 min on 16 vCPUs (AMD EPYC).", "Together these used 13 vCPU-hours."]}}